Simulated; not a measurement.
{"formula": "KTlSnSe2", "space_group": "C2/m", "property": "Bader charges", "method": {"name": "r²SCAN+rVV10, with Bader's analysis of the density", "program": "our DFT code", "known_error": "In our tests on over 100 crystals, our DFT code's and VASP's mean charges of an element differed by 0.01 e in the median, and by about 0.3 e at most, in perchlorates, where our DFT code's match a calculation with all the electrons."}, "notes": ["A Bader charge is not an oxidation state: in a salt it's usually smaller, and in an alloy it also counts how the atoms share the space.", "Our own script averages the atoms' charges, and gives any maximum of the density on a bond between two like atoms of a non-metal or metalloid to those atoms.", "The values leave out spin–orbit coupling.", "The remaining notes are on the crystal's structure and ground state.", "Without spin–orbit coupling, a narrow gap in r²SCAN+rVV10 of a compound of Sb, Te, Hg or Tl can be too wide as well as too narrow."], "values": {"mean_charges_e": {"K": 0.8, "Tl": 0.47, "Sn": 0.7, "Se": -0.99}, "mean_basin_volumes_Å3": {"K": 22.0, "Tl": 35.9, "Sn": 31.4, "Se": 37.0}}, "structure": {"cell": {"a": 15.845, "b": 4.15, "c": 11.903, "beta": 123.32}, "sites": [["K", "4i", 0.2219, 0, 0.1835], ["Tl", "4i", 0.1033, 0, 0.4677], ["Sn", "4i", 0.4537, 0, 0.1122], ["Se", "4i", 0.1176, 0, 0.8129], ["Se", "4i", 0.3578, 0, 0.6802]], "relaxed_in": "r²SCAN+rVV10", "starting_structure": "a calculated one from the Alexandria database"}, "ground_state": {"method": "r²SCAN+rVV10", "program": "our DFT code", "energy_above_hull_meV_per_atom": 52, "magnetic_order": "none"}, "run_times": {"this_property": ["Our DFT code, r²SCAN+rVV10 single point with Bader charges (10 atoms, 120 k-points): 23 s on 16 vCPUs (Intel Xeon)."]}}